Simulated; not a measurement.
{"fragment": "Al(CH3)2Cl2", "formula": "AlC2H6Cl2", "face": "RuAl(110)", "about": "Part of a network of reactions for the thermal atomic layer deposition of RuAl on itself. The slab was cut from the crystal at rev-vdW-DF2's lattice (a = 2.993 Å), and is 6.3 Å thick, with its lowest 50% of atoms held and Al and Ru outermost. In rev-vdW-DF2 its surface energy is 42% above that of the lowest face that was tried, (100), at chemical potentials midway between those of the film's equilibria with its two neighbouring solids. In rev-vdW-DF2's tests of this slab with Cl, CO and an adatom, a finer k-mesh than the energies' moved an energy of adsorption by up to 0.007 eV (0.4%), a wider cell (where the site was the same) by 0.01 eV (0.6%), and more held layers by 0.05 eV (2.7%), where the percentages are of those energies' mean size. The clean slab has no moment in rev-vdW-DF2, but r²SCAN+rVV10 has a magnetic state that is 1 meV an atom lower, which isn't used.", "method": "Plane-wave PAW DFT. rev-vdW-DF2 made the structures and vibrations, from starts that learned potentials proposed, and r²SCAN+rVV10, optB88-vdW and RPBE are single points on those structures. optB88-vdW is close kin to rev-vdW-DF2, so their agreement shows little, and RPBE has no dispersion, so it binds large fragments too weakly. A star marks what is adsorbed. Each fragment is alone in its cell on a clean face, where a film that grows is crowded and rough. Energies are electronic, with no zero-point energy unless they say so. The slab is Al32Ru32, with its lowest 32 atoms held, in a cell of 1.01 nm² by 25 Å, with a dipole correction. Its k-mesh is 2×2 shifted for structures and 3×3 for energies, which are extrapolated from a Gaussian smearing of 0.2 eV. Each energy had a search for lower electronic states. rev-vdW-DF2's also tested for a magnet, and the other methods have spin only where it found one. Free molecules and solids were relaxed in rev-vdW-DF2 too, in cells and meshes of their own, and each method has one cutoff for them and the slab. Atoms count as bonded within 1.22 times the sum of their covalent radii plus 0.1 Å, and hollows of different stacking aren't told apart. Wavenumbers are with the slab held still, so by the reduced mass the stretch of a bond to one of its atoms is too low, by up to about half where that atom is much the lighter.", "search": "The learned potential PET-MAD relaxed 112 starts, which were made by docking it at random sites. It then tried 96 changes to the lowest. Another learned potential relaxed 144 more starts. DFT relaxed 6 of the proposed structures.", "known_errors": ["Against 9 binding energies of H, O and small molecules on Ru, Rh and Ir, derived from measurements, the mean absolute error was 0.33 eV (29% of the mean size) in rev-vdW-DF2, 0.49 (43%) in r²SCAN+rVV10, 0.33 (29%) in optB88-vdW and 0.29 (25%) in RPBE. In rev-vdW-DF2, all of them were too strong. RPBE's error is mostly that of NH₃ and two alkanes, which it binds too weakly or not at all. In rev-vdW-DF2, 7 differences between them of over 0.2 eV (0.61 on average) were 25% off, and 100% had the right sign. So rev-vdW-DF2 missed our pass mark (0.2 eV and 25%, with differences under 50% off and 85% right in sign). Trends between faces are barely tested. No measured case had a halogen, a precursor or a large ligand, or was on Mo or a compound.", "In all 26 whole reactions that were checked against tabulated enthalpies (of metal halides, carbonyls and RuO₄), all four methods put the way from the gaseous precursor to the film too far uphill, by a mean 1.6 to 1.9 eV a molecule (47% to 57% of the mean size). Their spread doesn't show this error, and how it's shared among the steps is unknown.", "A random 75 early fragments were searched again, about three times as hard and from another seed. In rev-vdW-DF2 that found a state over 0.1 eV lower (3% of a mean formation energy) in 6 of them, by at most 0.8 eV. The larger ones among them had had about 50 to 65 starts on PET-MAD, where later ones have 112."], "first_starts_that_became_something_else_on_PET-MAD": {"Al(CH3)2Cl* + Cl*": 27, "Al(CH3)* + CH3* + 2 Cl*": 23, "Al(CH3)2* + 2 Cl*": 11, "Al(CH3)Cl* + CH3* + Cl*": 9, "others": 6}, "formation_energy_eV": {"reaction": "Al(solid) + 2 CH4(g) + 2 HCl(g) → Al(CH3)2Cl2* + 2 H2(g)", "rev-vdW-DF2": -2.91, "r²SCAN+rVV10": -3.15, "optB88-vdW": -3.05, "RPBE": -1.12, "range": "2.03 eV, 79% of their mean size (0.24 eV without RPBE)", "signs": "agree"}, "in_rev-vdW-DF2": {"bonded": "Al to 1 Al and 1 Ru; C to 2 Ru; H to 1 Ru; Cl to 1 Ru; Cl to 1 Al and 1 Ru", "bonds_to_the_slab_Å": {"Al1–Ru(s)": [2.51], "Al1–Al(s)": [2.71], "C6–Ru(s)": [2.22, 2.37], "H7–Ru(s)": [1.84], "Cl10–Ru(s)": [2.58], "Cl11–Al(s)": [2.54], "Cl11–Ru(s)": [2.56]}, "own_bonds_Å": {"Al1–C2": 1.95, "C6–H7": 1.2, "Al1–Cl10": 2.35, "Al1–Cl11": 2.74}, "bader_charge_e": -0.53, "bader_charges_e": {"Al1": 1.96, "C2": -0.71, "C6": -0.38, "Cl10": -0.72, "Cl11": -0.71}, "work_function_eV": {"clean": 4.91, "with_it": 4.83}, "d_band_centre_of_the_bonded_atoms_when_clean_eV": -0.83, "largest_move_of_a_slab_atom_Å": 0.27, "wavenumbers_cm-1": "51 73 83 86 92 107 118 142 156 166 195 236 242 267 339 386 639 651 660 670 853 1178 1243 1350 1397 1399 1521 2010 2893 2938 2965 3010 3019", "poses_and_their_eV_above_it_on_the_structures_mesh": [["Al to 1 Al and 1 Ru; C to 2 Ru; H to 1 Ru; Cl to 1 Ru; Cl to 1 Al and 1 Ru", 0.0], ["Al to 2 Al and 1 Ru; C to 2 Ru; H to 1 Ru; Cl to 1 Al and 2 Ru; Cl to 1 Al", 0.29], ["Cl to 1 Ru (×2)", 0.29], ["Cl to 1 Al and 2 Ru; Cl to 1 Ru", 0.35]], "structure_Å": "Al1 0.00 0.00 2.28; C2 -0.78 0.04 4.07; H3 -0.26 -0.66 4.74; H4 -1.84 -0.23 4.03; H5 -0.71 1.05 4.52; C6 0.42 2.60 1.93; H7 0.95 3.67 1.88; H8 -0.46 2.88 2.54; H9 1.14 2.12 2.62; Cl10 2.31 -0.42 2.45; Cl11 -0.07 -2.73 2.05; Al(s) 0.46 -1.02 -0.19; Ru(s) -0.35 1.41 0.22; Ru(s) 1.23 3.80 0.06; Ru(s) 3.04 -1.02 0.04; Al(s) -1.37 -3.47 -0.01; Ru(s) 1.26 -3.51 0.01"}, "doubts": ["Some of these results are doubtful; see the notes after them."], "notes_on_the_results": {"doubts": ["It is 0.29 eV higher in rev-vdW-DF2 in the lowest pose found with no bond past the usual limit.", "In DFT 1 of its 6 starts didn't stay whole, and the lowest of those became Al(CH3)2Cl* + Cl*, so this minimum may be a high and short-lived one, whose energy is no guide to how strongly the face binds it."]}, "run_times": ["a search for a fragment's poses with the learned potential PET-MAD (75 atoms): 730 s on 16 vCPUs (AMD EPYC).", "relaxations with a learned potential, and not DFT (75 atoms): 34 s on one shared H100.", "rev-vdW-DF2 relaxation of a slab, 7 runs (64 to 75 atoms): 22 to 221 s each on 16 vCPUs (AMD EPYC, Intel Xeon).", "rev-vdW-DF2 single point on a slab, with a search for lower electronic states, 3 runs (64 to 75 atoms): 15 to 615 s each on 16 vCPUs (AMD EPYC, Intel Xeon).", "r²SCAN+rVV10 single point on a slab, with a search for lower electronic states, 2 runs (64 to 75 atoms): 155 to 202 s each on 16 vCPUs (Intel Xeon).", "optB88-vdW single point on a slab, with a search for lower electronic states, 2 runs (64 to 75 atoms): 29 to 41 s each on 16 vCPUs (AMD EPYC).", "RPBE single point on a slab, with a search for lower electronic states, 2 runs (64 to 75 atoms): 24 to 29 s each on 16 vCPUs (AMD EPYC).", "rev-vdW-DF2 force constants of an adsorbate by finite differences in the DFT code, 2 runs (75 atoms): 496 to 552 s each on 16 vCPUs (AMD EPYC, Intel Xeon)."]}